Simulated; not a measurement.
{"formula": "FeP4", "space_group": "P2_1/c", "property": "point defect", "of": {"defect": "P vacancy", "site": ["P", "4e", 0.3455, 0.1072, 0.1465]}, "method": {"name": "r²SCAN supercell at one k-point, searched from several starting structures in PBEsol, corrected for its size, and set against HSE06's band edges", "program": "VASP 6.6.1, with our DFT code for the band edges and the permittivity, and pydefect 0.10.1 for the correction", "known_error": "This sort of defect wasn't checked systematically, but donors' levels deeper than 0.1 eV were 0.4 eV from measured ones on average, and anion vacancies' 0.6 eV; formation energies were 0.5 eV off for Schottky and Frenkel pairs, nearly all in halides, and a like calculation of neutral oxygen vacancies was 0.8 eV off."}, "notes": ["This method has missed carriers that trap themselves on low-spin Co in its oxides, so it may miss one on Fe here, and a level near a band edge may in truth be deeper.", "The remaining notes are on the crystal's structure and ground state.", "A real form can lie above another if it is made at high pressure or temperature. DFT can also misrank two forms, as r²SCAN puts rutile above anatase, and hcp Co above bcc.", "r²SCAN puts the magnetic metals Cr, Fe and Co too low in energy beside many of their compounds, so one that has been made can seem unstable, most of all where that element is among its competing phases.", "The gap in r²SCAN is typically 20 to 30% too narrow, by our tests."], "caution": "Some of these results are doubtful; see the notes after them.", "values": {"host_band_gap_eV": 2.04, "stable_charges": [1, 0, -1, -2], "further_charges_may_be_stable": true, "transition_levels": [{"charges": "+1/0", "above_valence_band_eV": 0.89, "below_conduction_band_eV": 1.15}, {"charges": "0/-1", "above_valence_band_eV": 1.14, "below_conduction_band_eV": 0.91}, {"charges": "-1/-2", "above_valence_band_eV": 1.69, "below_conduction_band_eV": 0.35}], "formation_energy_with_fermi_level_at_valence_band_top_eV": {"+1": 1.93, "0": 2.82, "-1": 3.96, "-2": 5.65}, "formation_energy_with_fermi_level_in_mid_gap_eV": 2.82, "growth_for_these_energies": {"favours_the_defect": "most", "chemical_potentials_from_elements_at_0_K_eV": {"P": -0.22}, "in_equilibrium_with": ["solid FeP₂ from the Materials Project"]}, "opposite_growth": {"chemical_potentials_from_elements_at_0_K_eV": {"P": 0.0}, "in_equilibrium_with": ["elemental P"], "adds_to_formation_energy_eV": 0.22}, "unpaired_electrons": {"+1": 0, "0": 1, "-1": 2, "-2": 1}, "capture_of_a_carrier": {"charge_before": -1, "captures": "hole", "zero_phonon_line_eV": 1.14, "relaxation_energy_eV": 0.11, "mean_phonon_energy_meV": 35, "huang_rhys_factor": 3.3, "classical_barrier_to_nonradiative_capture_eV": 2.29, "emission_peak_if_radiative_eV": 1.02, "emission_width_at_300_K_eV": 0.19}}, "structure": {"cell": {"a": 4.615, "b": 13.641, "c": 6.997, "beta": 101.57}, "sites": [["Fe", "2a", 0, 0, 0], ["Fe", "4e", 0.1426, 0.1695, 0.3812], ["P", "4e", 0.0725, 0.7249, 0.8644], ["P", "4e", 0.1961, 0.5535, 0.2506], ["P", "4e", 0.2636, 0.6129, 0.6953], ["P", "4e", 0.3455, 0.1072, 0.1465], ["P", "4e", 0.3686, 0.056, 0.5706], ["P", "4e", 0.4927, 0.2195, 0.9686]], "relaxed_in": "r²SCAN", "starting_structure": "a calculated one from the Materials Project"}, "ground_state": {"method": "r²SCAN", "program": "our DFT code", "energy_above_hull_meV_per_atom": 6, "magnetic_order": "none"}, "notes_on_the_results": {"notes": ["Charges from +3 to −3 were calculated, in a supercell of 120 atoms whose images lie 10.4 Å apart. There, at one mean-value k-point, away from Γ, VASP relaxed 23 defect structures with PBEsol, and then, with r²SCAN, the best at each charge that the defect held. A relaxation stops, often at its first step in the second functional, once it is predicted to gain under 4 meV more in the first or 8 meV in the second, and that gain is counted. One that runs out of steps may have up to 50 meV left. The size correction (after Kumagai and Oba) uses a static permittivity of 19 to 21 by axis. Of three sites it is on the one that is lowest at a charge of +1, by 0.20 and 0.34 eV in PBEsol. Its other charges were started only there, and on another site its levels may differ. Of the six sites that P has, only three were calculated.", "Aligned by the mean electrostatic potential, HSE06's valence-band top lies 0.50 eV below r²SCAN's, and its conduction-band bottom 0.32 eV above r²SCAN's, whose gap is 1.22 eV with the supercell's settings. Unless it is said below, a deep level stays put while those edges move, so its depth changes by that edge's shift.", "It isn't clear whether one of its orbitals shifts with a band edge from r²SCAN to HSE06, which leaves its level (−2/−3) unsettled.", "At a charge of +1, its 2 nearest P (at first 2.17 to 2.22 Å away) move by up to 0.2 Å inwards, and its 2 nearest Fe (at first 2.22 to 2.25 Å away) move about 0.05 Å outwards. At a charge of 0, with one unpaired electron and 52% of the atoms' spin on one Fe, its 2 nearest P (at first 2.17 to 2.22 Å away) move by up to 0.2 Å inwards, and its 2 nearest Fe (at first 2.22 to 2.25 Å away) move about 0.05 Å outwards. At a charge of −1, with two unpaired electrons and 36% of the atoms' spin on one Fe, its 2 nearest P (at first 2.17 to 2.22 Å away) move by up to 0.2 Å inwards, and its 2 nearest Fe (at first 2.22 to 2.25 Å away) move about 0.05 Å outwards. At a charge of −2, with one unpaired electron and 88% of the atoms' spin on six Fe and two P, its 2 nearest P (at first 2.17 to 2.22 Å away) move by 0.1 to 0.3 Å inwards, and its 2 nearest Fe (at first 2.22 to 2.25 Å away) move about 0.1 Å outwards. At a charge of −3, its 2 nearest P (at first 2.17 to 2.22 Å away) move about 0.15 Å inwards, and its 2 nearest Fe (at first 2.22 to 2.25 Å away) move about 0.1 Å outwards.", "At a charge of −1 the defect can capture a hole from the valence-band top, which frees 1.14 eV. The atoms then move, by 1.0 amu^½ Å in mass-weighted distance, and give 0.11 eV to phonons, so the emission peaks at 1.02 eV. By the forces that set off that motion, the phonons' mean energy is 35 meV, and so the Huang–Rhys factor is 3.3. That makes the band 0.15 eV wide at half its height in the cold, and 0.19 eV at 300 K. The two states' parabolas cross 2.3 eV up, which is the classical barrier to capture without light. Any error in HSE06's gap passes into these energies. Stiff modes rule the phonons' mean energy, so the Huang–Rhys factor is a lower bound. In our tests in GaN, this method's emission peaks were 0.15 to 0.9 eV too low.", "The energy at a charge of −3 turns on whether one of its orbitals shifts with a band edge from r²SCAN to HSE06, so neither that nor its levels are settled. A separate search, for the crystal's doping limits, found this defect lower, with a formation energy at the valence-band top of 3.76 eV at a charge of −1 and 5.14 eV at −2, though perhaps on another site. So a stable charge or a level may be missing or wrong here. Whether a charge more negative than −2 is stable isn't known, since that turns on an energy that this method can't give.", "These numbers aren't settled, and are only for information. With the Fermi level at the valence-band top, the formation energy came out at 7.47 eV at a charge of −3. Counted from the valence-band top, the runs put the level (−2/−3) at 1.82 eV.", "Each charge's spin was chosen at a k-point that splits degenerate levels, and in PBEsol unless another came close there, so a higher one may be the true one. HSE06 may make the gap of a non-magnetic compound of Fe far too wide, as it does pyrite's by over 1 eV, so levels may lie nearer one edge or both than is given. The edges' error also passes into the formation energies of charged states, and of those with a shallow or localised carrier.", "The remaining notes are on the crystal's structure and ground state.", "The crystal lies 6 meV per atom above another structure of this formula, a measured one (COD 1539808) in space group C2/c."]}, "run_times": {"this_property": ["Our DFT code, r²SCAN single point (30 atoms, 20 k-points): 12 s on 4 vCPUs (Intel Xeon 6975P-C).", "Our DFT code, HSE06 single point with band energies (30 atoms, 36 k-points, bands at 7 k-points): 5.0 min on 32 vCPUs (AMD EPYC).", "Our DFT code, r²SCAN single point with band energies (30 atoms, 56 k-points, bands at 4 k-points): 18 s on 4 vCPUs (AMD EPYC).", "Our DFT code, r²SCAN DFPT Γ-point phonons, permittivity and Born charges with their ground state (30 atoms, 56 k-points, further k-points of its own for the field's response): 2.9 min on 16 vCPUs (AMD EPYC).", "pydefect, finite-size charge corrections, 27 runs: 2 to 4 s each on 4 vCPUs, summing to 79 s.", "Its runs, timed or not, include those on the perfect crystal, and any on an element, but not those behind its hull of competing phases."]}}